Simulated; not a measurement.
{"formula": "CsBa2Al2F11", "space_group": "I4/mmm", "property": "spin–orbit splittings at the band edges", "method": {"name": "r²SCAN with spin–orbit coupling", "program": "dft", "known_error": "In our tests on 11 semiconductors with no atom heavier than tellurium, r²SCAN's split-off energies were typically 5% under the measured ones (in Carrier and Wei, arXiv:cond-mat/0403409), while its gaps are usually too narrow, and its spin splittings have had only one test against measurement (Sakano et al., arXiv:1205.3005)."}, "notes": ["The bands, and so the gap, were made self-consistent with spin–orbit coupling, with no atom moved.", "The crystal has an inversion, which with time reversal keeps every level twofold, so no band's spins are split.", "Coordinates of k are in the reciprocal axes of the conventional cell.", "The remaining notes are on the crystal's structure and ground state.", "The gap of a halide in r²SCAN is typically 25 to 35% too narrow, by our tests."], "values": {"r²SCAN_gap_without_the_coupling_eV": 8.16, "r²SCAN_gap_with_the_coupling_eV": 8.14, "valence_top_at": "zone-boundary point k = (0, 0, 1)", "conduction_bottom_at": "Γ", "valence_spin_splitting_meV": 0, "valence_spin_splitting_coefficient_α_eV_Å": 0, "conduction_spin_splitting_meV": 0, "conduction_spin_splitting_coefficient_α_eV_Å": 0}, "structure": {"cell": {"a": 5.979, "c": 14.575}, "sites": [["Cs", "2a", 0, 0, 0], ["Ba", "4d", 0, 0.5, 0.25], ["Al", "4e", 0, 0, 0.3763], ["F", "2b", 0, 0, 0.5], ["F", "4e", 0, 0, 0.2499], ["F", "16m", 0.2129, 0.2129, 0.37]], "relaxed_in": "r²SCAN", "starting_structure": "a calculated one, made by putting other elements into a structure from the Materials Project or the Crystallography Open Database and relaxing it with the learned potential PET-OMat"}, "ground_state": {"method": "r²SCAN", "program": "dft", "energy_above_hull_meV_per_atom": 0, "magnetic_order": "none"}, "notes_on_the_results": {"notes": ["Without the coupling, neither edge is a threefold level that lies clear of the other bands, so no split-off energy is given."]}, "run_times": {"this_property": ["r²SCAN+SOC single point with band energies (16 atoms, 32 k-points, with a search for the band edges over many further k-points): 8 s on 16 vCPUs (AMD EPYC)."]}}